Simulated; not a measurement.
{"formula": "ZnMn2(PO4)2·H2O", "space_group": "P2_1/c", "property": "electric field gradients and quadrupole couplings", "method": {"name": "r²SCAN+U (U = 1.7 eV on Mn)", "program": "dft", "known_error": "In our tests on 74 crystals, none a known magnet or with a U, 83 quadrupole couplings lay typically 10% from the measured ones, but small ones can be far off, and in four salts with nearly degenerate d orbitals Fe's Mössbauer splittings were mostly 1.6 to 3 times too large."}, "notes": ["The gradients are for atoms at rest. Vzz is the tensor's principal value of largest size. A coupling is the size of eQVzz/h, for the isotope's tabulated quadrupole moment Q (Stone, IAEA, INDC(NDS)-0833, 2021). A site's number counts its element's sites in the structure's order.", "The gradients are those of the magnetic state, whose order, uneven filling of the orbitals or slight distortion can give a site a gradient or an asymmetry that the structure's symmetry forbids. Where it makes a site's atoms differ, the largest is given. An NQR line leaves out the hyperfine field of that order, which would split it.", "Our tests had no ²H. Where water or a CH₃, NH₃ or NH₄ group turns, a measured coupling is an average, and can be far smaller.", "The remaining notes are on the crystal's structure and ground state.", "In our tests on oxides of divalent Mn or Ni, the gap in r²SCAN with a U was mostly too narrow, by up to 1.8 eV.", "r²SCAN+U can choose the wrong magnetic order, or give one to a crystal that really has none."], "caution": "Some of these results are doubtful; see the notes after them.", "values": {"sites": {"Zn": {"Vzz_1e21_V_per_m2": 5.31, "asymmetry": 0.97, "isotope": "67Zn", "quadrupole_coupling_size_MHz": 15.7, "highest_NQR_line_MHz": 4.16}, "Mn1": {"Vzz_1e21_V_per_m2": 2.01, "asymmetry": 0.33, "Vzz_axis": "at 62° to its shortest bond (to O)", "isotope": "55Mn", "quadrupole_coupling_size_MHz": 16.0, "highest_NQR_line_MHz": 4.72}, "Mn2": {"Vzz_1e21_V_per_m2": 4.98, "asymmetry": 0.3, "Vzz_axis": "at 46° to its shortest bond (to O)", "isotope": "55Mn", "quadrupole_coupling_size_MHz": 39.8, "highest_NQR_line_MHz": 11.7}, "H1": {"Vzz_1e21_V_per_m2": 3.84, "asymmetry": 0.09, "isotope": "2H", "quadrupole_coupling_size_MHz": 0.265, "highest_NQR_line_MHz": 0.205}, "H2": {"Vzz_1e21_V_per_m2": 3.11, "asymmetry": 0.12, "isotope": "2H", "quadrupole_coupling_size_MHz": 0.215, "highest_NQR_line_MHz": 0.167}, "P1": {"Vzz_1e21_V_per_m2": 1.18, "asymmetry": 0.45}, "P2": {"Vzz_1e21_V_per_m2": 1.51, "asymmetry": 0.1}, "O1": {"Vzz_1e21_V_per_m2": 8.39, "asymmetry": 0.18, "isotope": "17O", "quadrupole_coupling_size_MHz": 5.2, "highest_NQR_line_MHz": 1.55}, "O2": {"Vzz_1e21_V_per_m2": 8.73, "asymmetry": 0.73, "isotope": "17O", "quadrupole_coupling_size_MHz": 5.4, "highest_NQR_line_MHz": 1.49}, "O3": {"Vzz_1e21_V_per_m2": 9.16, "asymmetry": 0.31, "isotope": "17O", "quadrupole_coupling_size_MHz": 5.67, "highest_NQR_line_MHz": 1.67}, "O4": {"Vzz_1e21_V_per_m2": 8.37, "asymmetry": 0.82, "isotope": "17O", "quadrupole_coupling_size_MHz": 5.18, "highest_NQR_line_MHz": 1.41}, "O5": {"Vzz_1e21_V_per_m2": 8.74, "asymmetry": 0.79, "isotope": "17O", "quadrupole_coupling_size_MHz": 5.41, "highest_NQR_line_MHz": 1.48}, "O6": {"Vzz_1e21_V_per_m2": -13.1, "asymmetry": 0.69, "isotope": "17O", "quadrupole_coupling_size_MHz": 8.09, "highest_NQR_line_MHz": 2.25}, "O7": {"Vzz_1e21_V_per_m2": 8.87, "asymmetry": 0.49, "isotope": "17O", "quadrupole_coupling_size_MHz": 5.49, "highest_NQR_line_MHz": 1.58}, "O8": {"Vzz_1e21_V_per_m2": 8.56, "asymmetry": 0.53, "isotope": "17O", "quadrupole_coupling_size_MHz": 5.3, "highest_NQR_line_MHz": 1.51}, "O9": {"Vzz_1e21_V_per_m2": 9.43, "asymmetry": 0.36, "isotope": "17O", "quadrupole_coupling_size_MHz": 5.84, "highest_NQR_line_MHz": 1.71}}}, "structure": {"cell": {"a": 8.186, "b": 10.179, "c": 9.426, "beta": 118.08}, "sites": [["Zn", "4e", 0.0657, 0.1192, 0.4383], ["Mn", "4e", 0.2607, 0.6157, 0.7809], ["Mn", "4e", 0.4197, 0.6402, 0.5334], ["H", "4e", 0.1972, 0.0965, 0.8227], ["H", "4e", 0.2682, 0.1301, 0.0013], ["P", "4e", 0.0229, 0.1773, 0.1352], ["P", "4e", 0.3756, 0.5846, 0.1726], ["O", "4e", 0.0279, 0.7215, 0.7707], ["O", "4e", 0.1128, 0.063, 0.2583], ["O", "4e", 0.1503, 0.6322, 0.5167], ["O", "4e", 0.1642, 0.2338, 0.0869], ["O", "4e", 0.1721, 0.5326, 0.0935], ["O", "4e", 0.3049, 0.0854, 0.9275], ["O", "4e", 0.3925, 0.6852, 0.3001], ["O", "4e", 0.4115, 0.6499, 0.0427], ["O", "4e", 0.4913, 0.5316, 0.7524]], "relaxed_in": "r²SCAN+U (U = 1.7 eV on Mn)", "starting_structure": "a measured one from the Crystallography Open Database"}, "ground_state": {"method": "r²SCAN+U", "program": "dft", "energy_above_hull_meV_per_atom": 0, "magnetic_order": "antiferromagnetic"}, "notes_on_the_results": {"notes": ["By Löwdin's projections, Mn1's d orbitals hold 5.19 electrons, and dxy + dx²−y² − (dxz + dyz)/2 − dz² is +0.01, with z along the axis of Vzz; Mn2's d orbitals hold 5.20 electrons, and dxy + dx²−y² − (dxz + dyz)/2 − dz² is +0.03, with z along the axis of Vzz. These counts move charge from anions to cations, so they compare only between sites with like neighbours, and to about 0.03 electron. A positive imbalance makes Vzz more positive, but uneven p orbitals, which aren't counted, often outweigh it.", "Where the asymmetry is near 1, Vzz's sign and axis say little.", "The remaining notes are on the crystal's structure and ground state.", "In rougher runs, whose k-points may differ, another magnetic order lies only 1.8 meV per Mn above the one that is given, and has a gap in r²SCAN+U that is about 0.3 eV narrower."]}, "run_times": {"this_property": ["r²SCAN+U single point with electric field gradients (64 atoms, 60 k-points, spin-polarised): 4.5 min on 16 vCPUs (AMD EPYC).", "r²SCAN+U single point (64 atoms, 60 k-points, spin-polarised): 5.2 min on 16 vCPUs (AMD EPYC).", "Together these used 2.6 vCPU-hours."]}}